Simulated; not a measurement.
{"formula": "Ca2Ge3O8", "space_group": "C2/m", "property": "quasiparticle band gap", "method": {"name": "G₀W₀ from r²SCAN, without phonons or spin–orbit coupling, but for the values that name the coupling", "program": "dft", "known_error": "In our tests on 25 oxides such as SnO₂, CaO and LaAlO₃, G₀W₀ from r²SCAN missed 12 measured band gaps by 0.4 eV on average, either way, and lay 0.3 above 13 edges of absorption."}, "notes": ["For the gap with spin–orbit coupling, each band edge is moved as the coupling moves it in r²SCAN.", "Excitons absorb light below this gap: by some tens of meV in a covalent semiconductor, by up to several tenths of an eV in an oxide, and by 1 to 4 eV where molecular ions or separate groups, such as NO₂⁻ or VO₄³⁻, hold them.", "The DFT code gives the quasiparticle levels, and our own scripts extrapolate them in plane waves and k-points and interpolate them onto a denser mesh of k-points.", "Coordinates of k are in the reciprocal axes of the conventional cell."], "structure": {"cell": {"a": 11.143, "b": 5.88, "c": 4.92, "beta": 110.17}, "sites": [["Ca", "4i", 0.2771, 0, 0.8354], ["Ge", "2a", 0, 0, 0], ["Ge", "4h", 0, 0.2642, 0.5], ["O", "4i", 0.0972, 0, 0.4031], ["O", "4i", 0.3948, 0, 0.5387], ["O", "8j", 0.0983, 0.2205, 0.8899]], "relaxed_in": "r²SCAN", "starting_structure": "a calculated one from the Open Quantum Materials Database"}, "values": {"band_gap_eV": 5.89, "gap_type": "indirect", "valence_top_at": "zone-boundary point k = (1, 0, −0.5)", "conduction_bottom_at": "Γ", "least_direct_gap_eV": 6.23, "least_direct_gap_at": "Γ", "numerical_error_eV": 0.08, "quasiparticle_weight_at_valence_top": 0.79, "quasiparticle_weight_at_conduction_bottom": 0.85, "gap_between_the_same_states_in_r²SCAN_eV": 3.89, "gap_between_the_same_states_with_bare_exchange_eV": 13.7, "band_gap_with_spin_orbit_eV": 5.89, "least_direct_gap_with_spin_orbit_eV": 6.23}, "ground_state": {"method": "r²SCAN", "program": "dft", "energy_above_hull_meV_per_atom": 18, "band_gap_eV": 3.89, "magnetic_order": "none"}, "notes_on_the_results": {"notes": ["On 48 k-points, with the screening and the empty bands cut off at 100 eV, G₀W₀'s gap is an unconverged 5.51 eV. Extrapolating the mesh, from 16 and 48 points, changes that by −0.03 eV. Extrapolating the basis, by runs with harder PAW files and cutoffs of up to 260 eV on a coarser mesh, and by a remainder that is fitted to higher cutoffs in small cells, changes it by +0.40 eV. The numerical error is about ±0.08 eV, mostly from the basis.", "Spin–orbit coupling changes r²SCAN's gap by under 0.02 eV."]}, "run_times": {"this_property": ["G₀W₀@r²SCAN quasiparticle energies with their ground state, 4 runs (13 atoms): from 7 s (6 k-points, 399 bands, 100 eV screening cutoff) to 24 s (6 k-points, 783 bands, 165 eV screening cutoff) on 4 vCPUs (AMD EPYC), summing to 58 s.", "G₀W₀@r²SCAN quasiparticle energies with their ground state, 2 runs (13 atoms): 10 s (48 k-points, 399 bands, 100 eV screening cutoff) and 23 s (6 k-points, 1,495 bands, 260 eV screening cutoff) on 16 vCPUs (AMD EPYC).", "r²SCAN single point with band energies (13 atoms, 60 k-points, bands at 12 k-points): 5 s on 4 vCPUs (AMD EPYC 9R45).", "r²SCAN+SOC single point with band energies (13 atoms, 60 k-points, with a search for the band edges over many further k-points): 14 s on 16 vCPUs (AMD EPYC).", "Together these used 17 vCPU-minutes."]}}